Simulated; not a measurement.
{"formula": "ReNCl4", "space_group": "I4", "property": "Seebeck coefficient against doping and temperature", "of": {"carriers": "holes"}, "method": {"name": "Boltzmann equation at a constant relaxation time, on r²SCAN's bands with spin–orbit coupling and without rVV10", "program": "The DFT code and BoltzTraP2 26.3.1", "known_error": "In our only tests with gaps over 1 eV in r²SCAN, on three oxides and TiCoSb, whose gaps reach 2.2 eV, it fell short of all 14 measured coefficients, typically by a third."}, "notes": ["Each mass is that of one parabolic band with as many holes and the same conductivity or Seebeck coefficient. Those are of the holes alone, and count the undoped crystal's own among them.", "The values without an axis are for grains of all orientations side by side.", "While one sign of carrier conducts, the coefficient depends on how the relaxation time changes with energy, and not on its length. The second set of values has scattering in proportion to the density of states, which in doped crystals missed measurements by more, nearly always falling short, and sometimes had the wrong sign.", "Doping only moves the Fermi level in the static crystal's bands, which is crude at 10²¹ per cm³. Phonon drag and polarons are left out, and whether the crystal can be so doped or so heated isn't calculated.", "The remaining notes are on the crystal's structure and ground state.", "The gap of a halide in r²SCAN+rVV10 is typically 25 to 35% too narrow, by our tests."], "caution": "Some of these results are doubtful; see the notes after them.", "structure": {"cell": {"a": 8.216, "c": 4.002}, "sites": [["Re", "2a", 0, 0, 0], ["N", "2a", 0, 0, 0.4161], ["Cl", "8c", 0.0756, 0.7351, 0.9121]], "relaxed_in": "r²SCAN+rVV10", "starting_structure": "a calculated one from the Materials Project"}, "values": {"net_doping_per_cm3": [1e+18, 1e+19, 1e+20, 1e+21], "seebeck_coefficient_microvolt_per_K": {"300 K": [718, 520, 326, 161], "600 K": [821, 623, 425, 233], "900 K": [391, 650, 465, 268]}, "seebeck_coefficient_with_scattering_by_density_of_states_microvolt_per_K": {"300 K": [627, 429, 235, 70], "600 K": [739, 542, 344, 158], "900 K": [null, 550, 407, 214]}, "seebeck_coefficient_by_axis_microvolt_per_K": {"a": {"300 K": [713, 515, 322, 158], "600 K": [818, 620, 422, 230], "900 K": [367, 644, 461, 264]}, "c": {"300 K": [747, 549, 354, 179], "600 K": [838, 639, 442, 247], "900 K": [510, 672, 484, 287]}}, "conductivity_over_relaxation_time_1e18_per_ohm_m_s": {"300 K": [0.013, 0.13, 1.3, 11], "600 K": [0.0088, 0.088, 0.87, 8.1], "900 K": [0.013, 0.066, 0.64, 6.1]}, "conductivity_over_relaxation_time_by_axis_1e18_per_ohm_m_s": {"a": {"300 K": [0.017, 0.17, 1.6, 14], "600 K": [0.011, 0.11, 1.1, 10], "900 K": [0.017, 0.08, 0.79, 7.5]}, "c": {"300 K": [0.0055, 0.055, 0.55, 5.6], "600 K": [0.0044, 0.044, 0.44, 4.3], "900 K": [0.0067, 0.036, 0.35, 3.4]}}, "undoped_seebeck_coefficient_microvolt_per_K": {"600 K": null, "900 K": 35}, "undoped_seebeck_coefficient_with_scattering_by_density_of_states_microvolt_per_K": {"600 K": -658, "900 K": -430}, "undoped_seebeck_coefficient_by_axis_microvolt_per_K": {"a": {"600 K": null, "900 K": 8}, "c": {"600 K": null, "900 K": 189}}, "undoped_conductivity_over_relaxation_time_1e18_per_ohm_m_s": {"600 K": 0.00019, "900 K": 0.012}, "undoped_conductivity_over_relaxation_time_by_axis_1e18_per_ohm_m_s": {"a": {"600 K": 0.00024, "900 K": 0.015}, "c": {"600 K": 7.9e-05, "900 K": 0.0055}}, "undoped_carriers_of_each_sign_per_cm3": {"600 K": 9900000000000000.0, "900 K": 8.9e+17}, "fermi_level_below_the_valence_band_top_eV": {"300 K": [-0.14, -0.08, -0.02, 0.05], "600 K": [-0.37, -0.25, -0.13, 0.0], "900 K": [-0.58, -0.44, -0.26, -0.07]}, "conductivity_mass_in_electron_masses": {"300 K": [2.2, 2.2, 2.2, 2.5], "600 K": [3.2, 3.2, 3.2, 3.5], "900 K": [4.4, 4.4, 4.4, 4.6]}, "seebeck_mass_in_electron_masses": {"300 K": [5.7, 5.7, 5.8, 6.8], "600 K": [6.3, 6.3, 6.3, 6.3], "900 K": [5.8, 5.8, 5.8, 5.7]}, "highest_power_factor_over_relaxation_time_1e10_W_per_m_K2_s": {"300 K": 29, "600 K": 44, "900 K": 44}, "doping_at_that_power_factor_per_cm3": {"300 K": 1e+21, "600 K": 1e+21, "900 K": 1e+21}, "seebeck_coefficient_at_that_power_factor_microvolt_per_K": {"300 K": 161, "600 K": 233, "900 K": 268}, "gap_of_these_bands_eV": 1.14}, "ground_state": {"method": "r²SCAN+rVV10", "program": "dft", "energy_above_hull_meV_per_atom": 108, "magnetic_order": "none"}, "notes_on_the_results": {"notes": ["The undoped crystal's own electrons and holes change the coefficient by 10 μV/K or more up to 10¹⁹ per cm³ at 900 K, and the second set's often at heavier doping and lower temperature too. Those values hang on the gap, and on giving electrons and holes the same relaxation time. r²SCAN usually makes a gap too narrow. HSE06 gives these bands a gap of 1.87 eV.", "The bands have a gap of 1.14 eV, against a gap of 1.15 eV without spin–orbit coupling.", "Within 0.3 eV of their top, the valence bands have maxima at the zone-boundary point k = (0.5, 0.5, 0.5) (2 valleys), at the zone-boundary point k = (0.5, 0.5, 0.5) (2 valleys, 0.05 eV lower), at a point near k = (0, 0, 0.46) (2 valleys, in one spin–orbit branch, 0.06 eV lower), at a point near k = (0, 0, 0.43) (2 valleys, in one spin–orbit branch, 0.11 eV lower) and further off at other points. Here k is in the reciprocal axes of the conventional cell. Valleys with a barrier of under 15 meV between them count as one. Where the coupling parts the spins, a valley that is named for a point may lie beside it. Where two bands cross, the interpolation can make the crossing look like a valley.", "The sums count the calculated bands' states within 1.2 eV of the band edges, with BoltzTraP2's limit on the Fermi function's argument (fd._FD_XMAX) set to 60. For the second set, our script finds the mean squared velocity at each energy in bins of 0.005 meV, on up to eight randomly shifted k-meshes.", "BoltzTraP2 interpolated the bands from 178 k-points that symmetry leaves distinct, and misses further points near the edges by about 2 meV. As a check, the sums were repeated with those further points in the interpolation, with other random shifts. That changes the given tables of Seebeck coefficients and conductivities by 6% or less, with a coefficient's size taken as at least 86 μV/K and at most 500. Any that it changes by over 10%, or doesn't give, is null, as is an axis's coefficient wherever its conductivity is. So is any mass or power factor that rests on one, or itself changes by over 10%, or whose best doping isn't settled.", "The undoped values hang on the gap, and the coefficient above all on the assumption that electrons and holes have the same relaxation time. At 900 K the two sets disagree even in its sign, so the bands alone don't settle it. At 600 K they hold only for a perfect crystal, since a real one's defects can outnumber so few carriers. At 300 K so few carriers cross the gap that they aren't given.", "The highest power factor is sought among the dopings of 10¹⁷ to 10²¹ per cm³ that give the coefficient the carriers' own sign, and leave the Fermi level within 0.5 eV of the gap. At 300, 600 and 900 K it is still rising at one of those limits.", "The remaining notes are on the crystal's structure and ground state.", "Learned potentials relaxed some other structures of this formula and put them higher, and DFT didn't calculate them, so one may still be lower."]}, "run_times": {"this_property": ["r²SCAN single point, 2 runs (6 atoms): 7 s (81 k-points) and 12 s (320 k-points) on 4 vCPUs (AMD EPYC).", "r²SCAN single point with band energies, 3 runs (6 atoms, 81 k-points): from 7 s (bands at 32 k-points) to 10 s (bands at 80 k-points) on 4 vCPUs (AMD EPYC), summing to 24 s.", "r²SCAN+SOC single point with band energies, 2 runs (6 atoms, 81 k-points): 7 s (bands at 50 k-points) and 13 s (bands at 168 k-points) on 16 vCPUs (AMD EPYC).", "BoltzTraP2, band interpolation and Boltzmann transport, 2 runs (6 atoms, 16 bands): 37 s (178 irreducible k-points) and 40 s (218 irreducible k-points) on 4 vCPUs (Intel Xeon).", "BoltzTraP2, band interpolation and search for valleys (6 atoms, 16 bands, 178 irreducible k-points): 4 s on 4 vCPUs (Intel Xeon).", "Together these used 14 vCPU-minutes."]}}